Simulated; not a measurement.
{"formula": "FeNiRuGe", "space_group": "F-43m", "property": "band gap", "method": {"name": "HSE06, without phonons or spin–orbit coupling", "program": "dft", "known_error": "In our tests HSE06 closed several narrow gaps, of up to 0.3 eV, and an optical one of 0.75 eV. A zero can also be false where the real crystal has a lower symmetry."}, "notes": ["The remaining notes are on the crystal's structure and ground state.", "r²SCAN puts the magnetic metals Cr, Fe and Co too low in energy beside many of their compounds, so one that has been made can seem unstable, most of all where that element is among its competing phases.", "r²SCAN can give a metal moments that are too large, or that the real one lacks, and can choose the wrong order."], "structure": {"cell": {"a": 5.861}, "sites": [["Fe", "4a", 0, 0, 0], ["Ni", "4c", 0.25, 0.25, 0.25], ["Ru", "4d", 0.75, 0.75, 0.75], ["Ge", "4b", 0.5, 0.5, 0.5]], "relaxed_in": "r²SCAN", "starting_structure": "a calculated one from the Open Quantum Materials Database"}, "values": {"band_gap_eV": 0.0}, "ground_state": {"method": "r²SCAN", "program": "dft", "energy_above_hull_meV_per_atom": 102, "band_gap_eV": 0.0, "magnetic_order": "ferromagnetic"}, "notes_on_the_results": {"notes": ["Neither spin has a gap at the Fermi level in HSE06."]}, "run_times": {"this_property": ["HSE06 single point with band energies (4 atoms, 7×7×7 k-mesh, bands at 4 k-points, spin-polarised): 61 s on 16 vCPUs (AMD EPYC).", "HSE06 single point, with its SCF unconverged, 2 runs (4 atoms, 7×7×7 k-mesh, spin-polarised): 11 to 35 s each on 16 vCPUs.", "Together these used 29 vCPU-minutes."]}}